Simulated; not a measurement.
{"material": "P6₃/mmc Hf(10-11) on P6₃/mmc Tl(0001)", "family": "joints between two conductors", "design": {"substrate": "Tl", "film": "Hf", "fit": 1}, "method": "One abrupt interface between two stoichiometric slabs in vacuum, at 0 K, with the film strained to the substrate. Indices are on the axes of each space group's standard setting. Each crystal was relaxed beforehand in r²SCAN+rVV10 in VASP. The learned potential PET-MAD ranked its faces and endings, and with D3 chose the arrangement, and but for magnetic metals and some other magnets set the film's thinning and inner displacements and each slab's far face, which DFT holds as they are. r²SCAN+rVV10 in our DFT code (PAW, 480 eV, dipole correction) relaxed up to 6 Å on each side of the interface, and the same atoms of each slab alone, for up to three pairs of endings. The values are those of the pair with the highest work of separation less the cost of its two cuts, which is the potential's less what the bare slabs gain in DFT.", "check_against_measurements": {"summary": "The works were compared with published values for 30 pairs. The 6 pairs of solid elements, whose values rest on estimated surface energies, were 0.27 J/m² off (root mean square), but the 24 of a metal on a carbide, nitride or boride, mostly measured as liquid drops and then raised by 28% (the median by which the solid metals' calculated surface energies exceed their liquids' measured surface tensions), were 1.3 J/m² too high on average, and their differences hardly beat predicting none (1.15 against 1.26 J/m²). The work functions of 41 faces, nearly all of elements, were 0.31 eV off, and 0.11 eV too low on average. Works between other compounds, and the distance, are unchecked. About a fifth of the library was added after this comparison: most of its magnets, ordered alloys and semimetals, every crystal of over 24 atoms, and those with Pr, Nd or a noble gas.", "properties": {"work of separation": {"bar": "missed, with an error in a change of 1.18 J/m², against a bar of 0.45 and 1.44 for predicting no change", "least_change_taken_as_resolved": "1.45 J/m²"}, "contact potential": {"bar": "missed, with an error in a change of 0.41 eV, against a bar of 0.30 and 0.82 for predicting no change", "least_change_taken_as_resolved": "0.45 eV"}}}, "warnings": ["Nothing tests how far the two crystals would react in time, or whether this interface could be grown. Other faces, endings or oxygen contents can give very different values."], "caution": "Some of these results are doubtful; see the notes after them.", "substrate": {"formula": "Tl", "space_group": "P6_3/mmc", "lattice_lengths_A": [3.499, 3.499, 5.533], "face": "(0001)", "cells_in_the_ending": 1, "outer_planes_before_relaxing": "Tl, Tl at 2.8 Å", "bare_work_function_eV": 3.72}, "film": {"formula": "Hf", "space_group": "P6_3/mmc", "lattice_lengths_A": [3.183, 3.183, 5.022], "face": "(10-11)", "cells_in_the_ending": 1, "outer_planes_before_relaxing": "Hf, Hf at 0.4 Å, Hf at 2.4 Å, Hf at 2.8 Å", "note": "The lattice lengths are the unstrained crystal's, and the bare levels the strained film's.", "bare_work_function_eV": 3.98}, "fit": "4 cells of Hf(10-11) on 7 of Tl(0001), with [11-2-3] along [1-100], in 74.2 Å² and 75 atoms; the film is strained by +3.0% and −1.2% in the plane and −0.6% along its normal", "values": {"work_of_separation_J_per_m2": 2.2, "shortest_distance_across_A": 3.0, "contact_potential_eV": 0.26}, "standard_errors": {}, "definitions": {"work_of_separation_J_per_m2": "The energy to part the interface into two relaxed slabs, with the film still strained.", "shortest_distance_across_A": "The shortest distance between an atom of the substrate and one of the film.", "contact_potential_eV": "The film's work function less the substrate's, on the bare faces that join."}, "search": ["the learned potential PET-MAD, with D3's dispersion, relaxed 32 placings, and has a work of separation of 2.25 J/m² for this one", "Tl ends, before relaxing and in one cell of its face, in Tl, Tl at 2.8 Å", "Hf ends, before relaxing and in one cell of its face, in Hf, Hf at 0.4 Å, Hf at 2.4 Å, Hf at 2.8 Å"], "other_endings": [], "bonding": "shortest distance across 3.00 Å (Hf–Tl, the film's atom first); contacts within 1.17 times their covalent radii and 0.7 Å of both atoms' shortest: Hf–Tl 29.6 per nm² at 3.00–3.62 Å", "structure": {"cell_A": [[0.0, 6.06, 0.0], [-12.246, -3.03, 0.0], [0.0, 0.0, 38.4]], "symbols": "Tl Tl Tl Tl Tl Tl Tl Tl Tl Tl Tl Tl Tl Tl Tl Tl Tl Tl Tl Tl Tl Tl Tl Tl Tl Tl Tl Tl Tl Tl Tl Tl Tl Tl Tl Hf Hf Hf Hf Hf Hf Hf Hf Hf Hf Hf Hf Hf Hf Hf Hf Hf Hf Hf Hf Hf Hf Hf Hf Hf Hf Hf Hf Hf Hf Hf Hf Hf Hf Hf Hf Hf Hf Hf Hf", "substrate_atoms": 35, "positions_from_the_learned_potential_A": [[-8.75, 1.01, 7.59], [-10.5, 2.02, 10.39], [-8.75, 1.01, 13.15], [-12.15, -2.96, 15.98], [-10.59, 2.35, 18.8], [-5.25, 1.01, 7.59], [-7.0, 2.02, 10.39], [-5.25, 1.01, 13.15], [-8.72, 3.0, 16.01], [-7.27, 1.9, 18.79], [-7.0, 4.04, 7.59], [-8.75, -1.01, 10.39], [-7.0, 4.04, 13.15], [-10.49, 0.1, 16.09], [-8.68, -1.08, 18.53], [-1.75, 1.01, 7.59], [-3.5, 2.02, 10.39], [-1.75, 1.01, 13.15], [-5.28, 2.91, 15.91], [-3.92, 1.66, 18.69], [-3.5, 4.04, 7.59], [-5.25, -1.01, 10.39], [-3.5, 4.04, 13.15], [-6.97, -0.0, 16.02], [-5.23, 4.64, 18.47], [-10.5, -2.02, 7.59], [-0.0, 2.02, 10.39], [-10.5, -2.02, 13.15], [-1.82, 3.01, 16.0], [-0.14, 2.28, 18.61], [-0.0, 4.04, 7.59], [-1.75, 5.05, 10.39], [0.0, 4.04, 13.15], [-3.48, -0.04, 15.92], [-1.68, 5.31, 18.5], [-4.14, 1.9, 30.81], [-5.01, -1.2, 30.47], [-6.01, 0.99, 28.59], [-6.87, 4.0, 28.13], [-4.86, -0.71, 26.12], [-5.69, 2.3, 25.73], [-6.75, -1.65, 23.68], [-4.53, 0.61, 23.29], [-5.52, 2.79, 21.29], [-6.46, -0.28, 20.97], [-7.2, 2.66, 30.81], [-8.07, -0.45, 30.47], [-9.08, 1.75, 28.59], [-9.93, -1.31, 28.13], [-7.92, 0.05, 26.12], [-8.75, 3.06, 25.73], [-9.8, -0.91, 23.71], [-7.58, 1.37, 23.31], [-8.61, 3.49, 21.31], [-9.52, 0.42, 21.02], [-10.26, 3.42, 30.81], [-11.13, 0.31, 30.47], [-12.14, 2.51, 28.59], [-0.75, 2.48, 28.13], [-10.98, 0.81, 26.12], [-11.81, -2.24, 25.73], [-0.62, 2.87, 23.71], [-10.64, 2.11, 23.34], [-11.67, -1.83, 21.35], [-0.29, 4.2, 21.03], [-1.07, 1.15, 30.81], [-1.95, 4.1, 30.47], [-2.95, 0.23, 28.59], [-3.81, 3.24, 28.13], [-1.79, 4.59, 26.12], [-2.63, 1.55, 25.73], [-3.69, 3.64, 23.69], [-1.47, -0.16, 23.32], [-2.45, 2.01, 21.33], [-3.35, 5.01, 21.0]], "relaxed_positions_A": [[-8.75, 1.01, 7.59], [-10.5, 2.02, 10.39], [-8.75, 1.01, 13.15], [-12.13, -2.93, 16.0], [-10.59, 2.31, 18.8], [-5.25, 1.01, 7.59], [-7.0, 2.02, 10.39], [-5.25, 1.01, 13.15], [-8.68, 3.0, 16.06], [-7.23, 1.9, 18.8], [-7.0, 4.04, 7.59], [-8.75, -1.01, 10.39], [-7.0, 4.04, 13.15], [-10.46, 0.13, 16.08], [-8.68, -1.06, 18.57], [-1.75, 1.01, 7.59], [-3.5, 2.02, 10.39], [-1.75, 1.01, 13.15], [-5.2, 2.9, 15.98], [-3.87, 1.72, 18.74], [-3.5, 4.04, 7.59], [-5.25, -1.01, 10.39], [-3.5, 4.04, 13.15], [-6.94, 0.02, 16.05], [-5.27, 4.69, 18.5], [-10.5, -2.02, 7.59], [-0.0, 2.02, 10.39], [-10.5, -2.02, 13.15], [-1.75, 3.03, 16.02], [-0.11, 2.26, 18.65], [-0.0, 4.04, 7.59], [-1.75, 5.05, 10.39], [0.0, 4.04, 13.15], [-3.45, -0.04, 15.98], [-1.67, 5.32, 18.55], [-4.15, 1.85, 30.85], [-5.03, -1.26, 30.51], [-6.03, 0.94, 28.62], [-6.88, 3.94, 28.17], [-4.87, -0.76, 26.15], [-5.71, 2.25, 25.76], [-6.76, -1.7, 23.71], [-4.55, 0.56, 23.33], [-5.51, 2.76, 21.33], [-6.47, -0.26, 21.02], [-7.21, 2.61, 30.85], [-8.09, -0.5, 30.51], [-9.09, 1.69, 28.62], [-9.95, -1.36, 28.17], [-7.93, -0.01, 26.15], [-8.77, 3.01, 25.76], [-9.8, -0.95, 23.73], [-7.6, 1.32, 23.36], [-8.61, 3.47, 21.34], [-9.53, 0.46, 21.05], [-10.27, 3.36, 30.85], [-11.15, 0.26, 30.51], [-12.15, 2.45, 28.62], [-0.76, 2.42, 28.17], [-10.99, 0.75, 26.15], [-11.83, -2.3, 25.76], [-0.61, 2.84, 23.75], [-10.66, 2.06, 23.39], [-11.67, -1.84, 21.4], [-0.3, 4.22, 21.07], [-1.09, 1.09, 30.85], [-1.96, 4.04, 30.51], [-2.97, 0.18, 28.62], [-3.82, 3.18, 28.17], [-1.81, 4.54, 26.15], [-2.64, 1.49, 25.76], [-3.69, 3.6, 23.72], [-1.5, -0.21, 23.37], [-2.45, 2.0, 21.39], [-3.35, 5.04, 21.02]], "largest_force_eV_per_A": 0.02}, "notes_on_the_results": {"warnings": ["The joined cell has rearranged, moving an atom of Tl in Tl by 2.3 Å, and another search could end elsewhere.", "Alone, the slab of Tl has rearranged, moving an atom of Tl by 2.0 Å, much as in the joined cell. Its bare levels are that slab's, and the work is measured against it."]}, "run_times": ["structure search with the learned potential PET-MAD and D3 (75 atoms): 99 s on 16 vCPUs (AMD EPYC).", "r²SCAN+rVV10 relaxation of a slab in our DFT code, 3 runs (35 to 75 atoms): 37 to 389 s each on 16 vCPUs (Intel Xeon).", "r²SCAN+rVV10 single point of a slab in our DFT code, 3 runs (35 to 75 atoms): 84 to 309 s each on 16 vCPUs (Intel Xeon)."]}